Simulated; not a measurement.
{"formula": "Cu2SnS3", "space_group": "Cc", "property": "a first look at the phonon spectrum and its stability", "method": {"name": "harmonic phonons in a learned potential, starting from the crystal as relaxed in r²SCAN", "program": "the learned potential PET-OMat", "settings": {"potential": "PET-OMat"}, "run_in": "PET-OMat", "by_quantity": ["standard entropy: PET-OMat, harmonic, on a structure that the potential relaxed and DFT didn't, at 298 K", "heat capacity: PET-OMat, harmonic, at constant volume, on a structure that the potential relaxed and DFT didn't, at 298 K", "highest phonon at Γ without LO–TO splitting: PET-OMat, harmonic, on a structure that the potential relaxed and DFT didn't"], "in_general": "The potential, and not DFT, relaxes the crystal. Force constants come from moving each atom in a supercell. A potential has no electric fields or spins, so the LO–TO splitting is missing. In PET-MAD, 14 of 217 non-magnetic crystals known at room temperature have imaginary modes, and nine in ten of the stable ones' entropies lie within 8% of measured ones (CRC Handbook; Robie and Hemingway, 1995). The potential gives the forces, and no DFT is run. Our own scripts relax the crystal, and find the force constants and frequencies at the calculated wavevectors. phonopy interpolates, and the scripts sum over its modes."}, "notes": ["Dispersion: every mode's frequency in cm⁻¹ along three lines from Γ, in the reciprocal axes of the conventional cell, up to the wave that doubles the primitive cell. A point with * is interpolated."], "structure": {"cell": {"a": 6.642, "b": 11.502, "c": 6.665, "beta": 109.64}, "sites": [["Cu", "4a", 0, 0.0819, 0], ["Cu", "4a", 0.0098, 0.2477, 0.4995], ["Sn", "4a", 0.0211, 0.4072, 0.0168], ["S", "4a", 0.371, 0.0904, 0.1171], ["S", "4a", 0.3756, 0.2606, 0.6352], ["S", "4a", 0.4062, 0.4155, 0.1353]], "relaxed_in": "r²SCAN", "starting_structure": "a measured one from the Crystallography Open Database"}, "values": {"has_no_imaginary_phonon_by_a_learned_potential": true, "lowest_optical_phonon_at_Γ_(negative_if_imaginary)_by_a_learned_potential_in_cm⁻¹": 51, "highest_phonon_at_Γ_without_the_LO_shift_by_a_learned_potential_in_cm⁻¹": 330, "lowest_phonon_among_the_waves_that_double_the_cell_(negative_if_imaginary)_by_a_learned_potential_in_cm⁻¹": 41, "most_imaginary_phonon_(negative_or_0_if_there_is_none)_by_a_learned_potential_in_cm⁻¹": 0, "top_of_the_phonon_spectrum_by_a_learned_potential_in_cm⁻¹": 335, "mean_phonon_frequency_by_a_learned_potential_in_cm⁻¹": 177, "ratio_of_the_lowest_phonon_gap's_upper_edge_to_its_lower_(1_if_there_is_no_gap)_by_a_learned_potential": 1.45, "zero-point_energy_by_a_learned_potential_in_meV_per_atom": 33.0, "vibrational_entropy_at_298_K_by_a_learned_potential_in_J/(K·mol_of_atoms)": 34.6, "harmonic_heat_capacity_at_298_K_by_a_learned_potential_in_J/(K·mol_of_atoms)": 23.1}, "notes_on_the_results": {"notes": ["Harmonic phonons in the learned potential PET-OMat, which learned PBE, from moving each atom in a supercell at least 13 Å across. The potential itself relaxed the crystal, to 20.45 Å³ per atom, and every value here is for that structure, which DFT didn't relax.", "Stability: no mode is imaginary at the wavevectors that were calculated, and the interpolation finds none between them, though it can miss a weak instability to a uniform strain.", "At Γ the optical modes are at 51, 54, 63, 68, 72, 73, 84, 84, 87, 88, 123, 125, 139, 140, 143, 215, 216, 231, 236, 240, 243, 253, 258, 264, 268 (×2), 274, 277, 292, 307, 312, 327 and 330 cm⁻¹. The whole spectrum's top is 335 cm⁻¹.", "On the zone's boundary, where a wave doubles the cell, the lowest mode at each point is 41 cm⁻¹ at q = (0, 0, 1/2), 43 cm⁻¹ at q = (1, 0, 0) ≡ (0, 1, 0), 48 cm⁻¹ at q = (1/2, 1/2, 0), 51 cm⁻¹ at q = (1/2, 1/2, 1/2) and 60 cm⁻¹ at q = (1, 0, 1/2) ≡ (0, 1, 1/2). The softest has 46% of its kinetic energy on Cu, 31% on Sn and 23% on S. Cu moves furthest. Here q is in the reciprocal axes of the conventional cell. After ≡ comes the shortest equivalent wavevector.", "Branches, with each element's share of their kinetic energy: 18 from 0 to 146 cm⁻¹ (59% Cu, 27% Sn, 14% S); 2 from 212 to 222 cm⁻¹ (87% S, 12% Cu); 12 from 229 to 292 cm⁻¹ (87% S); 2 from 303 to 319 cm⁻¹ (86% S, 13% Sn); 2 from 326 to 335 cm⁻¹ (80% S, 19% Sn). The widest gap between them spans 66 cm⁻¹. The lowest gap runs from 146 to 212 cm⁻¹, and the frequency of its upper edge is 1.45 times that of its lower edge.", "The mean frequency is 177 cm⁻¹. By element it is 108 for Cu, 123 for Sn and 241 for S. At 298 K the root-mean-square displacement along one axis, averaged over all directions, is 0.139 Å for Cu, 0.107 Å for Sn and 0.109 Å for S.", "The zero-point energy is 33.0 meV per atom, and the vibrational free energy, with it, is −24 meV per atom at 298 K, −161 at 600 K and −402 at 1000 K. At 298 K the entropy is 34.6 and the heat capacity at constant volume 23.1 J/(K·mol of atoms), which is 93% of 3R. These leave out anharmonicity, thermal expansion and any part of the electrons or spins.", "Along (ζ, 0, 0), ζ = 0: 0 (×3), 51, 54, 63, 68, 72, 73, 84, 84, 87, 88, 123, 125, 139, 140, 143, 215, 216, 231, 236, 240, 243, 253, 258, 264, 268 (×2), 274, 277, 292, 307, 312, 327, 330; ζ = 1/2*: 41, 49, 62, 63, 67, 68, 72, 72, 73, 81, 83, 87, 104, 119, 121, 131, 140, 142, 218, 220, 235, 236, 240, 248, 256, 257, 260, 264, 268, 278, 283, 284, 312, 315, 332, 333; ζ = 1: 43, 45, 51, 53, 62, 64, 67, 69, 75, 76, 83, 86, 105, 106, 123, 129, 144, 146, 216, 218, 235, 239, 244, 244, 245, 255, 265, 267, 271, 278, 284, 292, 309, 310, 328, 331.", "Along (0, ζ, 0), ζ = 0: as above; ζ = 1/2*: 23, 40, 56, 58, 61, 63, 66, 70, 71, 77, 80, 83, 84, 120, 127, 132, 143, 145, 213, 216, 231, 233, 239, 250, 253, 256, 261, 270, 273, 276, 282, 291, 306, 310, 327, 331; ζ = 1: 43, 45, 51, 53, 62, 64, 67, 69, 75, 76, 83, 86, 105, 106, 123, 129, 144, 146, 216, 218, 235, 239, 244, 244, 245, 255, 265, 267, 271, 278, 284, 292, 309, 310, 328, 331.", "Along (0, 0, ζ), ζ = 0: as above; ζ = 1/4*: 25 (×2), 49, 51, 63, 66, 67, 70, 74, 84, 84, 87, 87, 124, 125, 136, 139, 142, 216, 217, 232, 236, 245, 246, 256, 259, 260, 267, 269, 271, 275, 292, 310, 315, 328, 330; ζ = 1/2: 41 (×2), 44 (×2), 66 (×2), 71 (×2), 85 (×2), 87 (×2), 109 (×2), 128 (×2), 141 (×2), 218 (×2), 234 (×2), 249 (×2), 257 (×2), 262 (×2), 269 (×2), 284 (×2), 316 (×2), 330 (×2)."]}, "run_times": {"this_calculation": ["The learned potential PET-OMat, relaxation, and finite-displacement phonons in a supercell (96 atoms, 72 displacements): 27 s on 4 vCPUs (AMD EPYC).", "phonopy, phonon spectrum and thermal properties from given force constants (12 atoms): 2 s on 4 vCPUs (AMD EPYC).", "phonopy, phonon dispersion from given force constants (12 atoms): 2 s on 4 vCPUs (AMD EPYC).", "Together these used 2.1 vCPU-minutes."]}}